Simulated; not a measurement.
{"material": "amorphous SiO₂/largely crystalline HfO₂ with an oxide layer of 50% Hg and 50% Sn", "family": "dipole layers between amorphous silica and largely crystalline hafnia", "design": {"dopant": "Hg", "codopant": "Sn", "share": 50}, "added_cations_1e14_per_cm2": {"Hg": 3.63, "Sn": 3.63}, "method": "Learned potentials made this structure. NEP89 quenched the two films, and PET-MAD relaxed them, and then, with every mass set to 25 u, melted the middle of the stack at 5000 K, held it at 3200 K for 4.5 ps, cooled it to 1400 K in 9 ps and then to 100 K, and relaxed it. r²SCAN at 500 eV (PAW, Γ point, dipole correction) then relaxed it for up to 12 steps, towards 0.12 eV/Å. Atoms tagged 0 stayed where the potentials put them, and those tagged 2 moved as one body. The undoped stacks' and crystalline oxides' values were calculated beforehand in the DFT code, with the same PAW files. A threshold shift is the vacuum step of a blank, which is the same stack with a layer of HfO₂, less this stack's.", "check_against_measurements": "This method missed its check: for six elements, differences between mean shifts were 0.32 V off, where 0.25 was allowed and predicting no change gives 0.44. That supports a large change's direction, and not its size. The other quantities are unchecked. No measured shift was compared for Hg. No measured shift was compared for Sn.", "limits": "There is no silicon channel, gate metal or fixed charge, and the layer was put at the interface by hand. The potentials have no explicit long-range electrostatics. PET-MAD's energies favour large dipoles more than r²SCAN's do, so it probably exaggerates differences between layers. The slab's free faces can set its gap. The melt's height is fixed by an assumed volume for each oxide, which the added thickness mostly repeats.", "note": "This is one small glass. Its step scatters from glass to glass by 0.6 to 1.2 V, depending on the layer, so only the mean of many is a prediction. A state's shares are as the DFT code divides it among the atoms, and another division would give other shares.", "zero_of_the_shifts": "The blank only adds HfO₂ to HfO₂, which should shift nothing, yet its vacuum step lies 0.26 ± 0.05 V from that of the stack with no layer, for an unknown cause. So the zero of these shifts is unsure by about that much, and those from the blank were mostly more negative than the measured ones.", "threshold_shift_of_all_cells_V": {"mean": -0.387, "standard_error": 0.074, "cells": 104, "mean_from_the_stack_with_no_layer": -0.126}, "r2SCAN": {"vacuum_step_hafnia_less_silica_eV": -2.065, "slab_gap_eV": 1.983, "highest_filled_state_shares": {"Si": 0.01, "O": 0.85, "Hf": 0.01, "Hg": 0.11, "Sn": 0.01}, "lowest_empty_state_shares": {"Si": 0.01, "O": 0.52, "Hf": 0.05, "Hg": 0.36, "Sn": 0.07}, "threshold_shift_V": 0.224, "largest_force_left_eV_per_angstrom": 2.45, "dopants": {"Hg": {"effective_coordination_number": 2.69, "oxygen_bond_angstrom": 2.137, "share_of_its_oxygens_on_Si": 0.09, "share_of_its_oxygens_on_Hf": 0.82}, "Sn": {"effective_coordination_number": 4.92, "oxygen_bond_angstrom": 2.027, "share_of_its_oxygens_on_Si": 0.44, "share_of_its_oxygens_on_Hf": 0.5}}, "Si_O_Si_bridges": 43, "oxygens_on_one_Si": 10, "O_O_bonds": 0}, "structure_from_the_learned_potentials": {"cell_angstrom": [10.5, 10.5, 29.0], "elements": "Si O O O O Si Si O O O Si O Si O O Si Si O Si Si O O O O O O O Si O O Si O O O O O O O Si O Si Si O O Si O Si O O O O Si O O O O Si O O O Si O O Si O O Si O O Si Si Si O O O O Hf O O Hf Hf O O O O O Hf O O O O O Hf O O O Hf O O O O O O Hf O O Hf Hf Hf O O O O O Hf O O Hf Hf Hf O O Hf O O Hf O O O O Hf Hf O O Hf O Hf O Hf Hf O Hf Hf O O O O Hg O O O O Sn Sn Hg Sn O O O O O Hg Sn Hg", "tags": "11111010010010001101010101001101001111001001101010010010000111100101101111211121121112111212112221221111212212122111111222222121212211222212222211111111111111111111", "positions_angstrom": [[5.091, 4.962, 10.373], [7.072, 3.453, 16.432], [1.656, 9.023, 11.652], [6.798, 9.169, 11.941], [6.91, 3.494, 13.084], [1.683, 9.349, 5.823], [9.226, 6.784, 9.548], [3.358, 4.165, 8.419], [4.925, 0.256, 5.581], [8.319, 7.872, 10.301], [9.61, 0.079, 6.007], [5.833, 0.377, 8.047], [0.862, 5.478, 11.349], [0.012, 7.313, 8.699], [5.95, 8.423, 5.251], [5.747, 9.278, 8.317], [7.154, 2.866, 9.61], [1.537, 4.979, 9.964], [7.364, 8.308, 6.095], [4.674, 1.491, 10.917], [2.105, 6.207, 7.666], [8.469, 5.488, 12.734], [8.967, 1.576, 5.829], [9.535, 9.845, 11.373], [4.511, 8.769, 7.372], [5.614, 8.584, 9.728], [7.072, 8.589, 7.679], [4.584, 9.181, 5.778], [8.102, 3.628, 10.708], [0.926, 0.889, 12.257], [1.116, 0.447, 8.128], [4.76, 3.388, 15.012], [8.209, 4.13, 6.52], [3.106, 8.949, 5.1], [6.343, 5.519, 11.282], [1.916, 6.578, 11.907], [6.242, 1.765, 10.426], [4.543, 10.396, 11.06], [8.014, 2.541, 6.751], [8.266, 6.064, 8.42], [8.364, 8.738, 11.67], [0.682, 6.831, 7.295], [0.907, 7.991, 6.216], [1.681, 2.604, 14.109], [5.312, 9.016, 11.25], [1.533, 2.036, 8.113], [0.549, 1.426, 13.729], [8.243, 2.182, 8.323], [9.961, 8.994, 16.254], [2.145, 10.183, 7.135], [6.48, 2.259, 6.344], [0.634, 10.179, 11.216], [10.131, 0.107, 7.565], [10.202, 5.732, 6.639], [4.136, 4.242, 11.464], [7.892, 6.78, 5.926], [8.597, 5.654, 6.87], [3.987, 2.076, 7.153], [8.492, 9.428, 5.688], [9.934, 6.009, 10.767], [8.904, 6.576, 13.832], [4.087, 6.079, 9.654], [5.953, 3.988, 9.272], [5.31, 1.259, 6.785], [0.48, 10.253, 5.129], [3.618, 1.934, 9.753], [3.064, 2.584, 8.351], [1.038, 0.025, 9.687], [4.222, 8.018, 11.92], [2.675, 5.5, 8.986], [2.638, 7.948, 12.375], [7.466, 4.521, 11.954], [6.155, 5.801, 17.893], [3.681, 1.292, 16.276], [1.957, 9.286, 22.086], [7.31, 2.623, 19.94], [7.213, 9.446, 18.605], [6.995, 7.863, 19.867], [8.955, 9.286, 22.085], [5.569, 1.49, 19.721], [0.591, 4.05, 18.497], [3.707, 8.96, 23.899], [1.769, 5.642, 18.26], [0.346, 2.618, 20.078], [0.21, 0.034, 20.205], [1.952, 1.313, 21.885], [0.091, 9.273, 18.356], [7.279, 5.284, 20.225], [3.737, 5.435, 20.3], [5.456, 4.034, 22.085], [9.189, 3.057, 18.287], [8.957, 4.038, 22.088], [5.412, 6.504, 19.761], [1.006, 3.685, 16.415], [3.706, 1.267, 23.839], [0.205, 6.519, 23.85], [3.708, 10.399, 22.368], [7.024, 1.179, 15.214], [7.206, 6.518, 23.844], [1.957, 4.038, 22.083], [0.225, 7.854, 19.899], [7.089, 0.135, 20.299], [1.824, 8.358, 18.012], [5.507, 2.006, 16.491], [0.209, 3.708, 23.898], [8.837, 8.076, 18.242], [5.456, 7.814, 23.475], [0.205, 10.401, 22.369], [9.084, 1.608, 19.753], [7.205, 3.708, 23.9], [8.796, 5.575, 17.994], [0.205, 8.962, 23.898], [8.954, 1.314, 21.888], [3.734, 0.618, 20.149], [1.84, 1.799, 16.43], [4.001, 7.803, 19.352], [0.008, 5.28, 20.194], [9.006, 6.675, 19.805], [7.352, 4.012, 18.408], [8.955, 7.814, 23.476], [8.957, 6.565, 21.891], [3.707, 6.518, 23.847], [5.455, 2.562, 23.474], [5.454, 1.313, 21.888], [0.206, 1.268, 23.841], [1.849, 1.286, 19.699], [7.204, 8.959, 23.899], [1.177, 0.514, 17.88], [5.454, 6.561, 21.891], [2.219, 2.761, 18.402], [8.956, 2.563, 23.474], [1.955, 7.815, 23.479], [9.466, 1.744, 13.789], [5.936, 0.498, 17.986], [0.206, 5.153, 22.376], [5.457, 9.284, 22.083], [3.707, 5.152, 22.374], [7.207, 1.267, 23.846], [2.143, 6.917, 19.645], [7.206, 5.15, 22.373], [1.955, 6.565, 21.894], [1.956, 2.563, 23.471], [7.207, 10.401, 22.372], [3.706, 3.709, 23.899], [8.862, 0.149, 18.336], [8.85, 8.025, 13.046], [6.577, 8.538, 16.914], [4.369, 5.372, 15.869], [2.717, 8.188, 13.969], [10.448, 6.449, 14.336], [0.858, 0.556, 15.077], [4.266, 1.858, 12.447], [0.731, 4.542, 14.471], [7.644, 6.875, 16.901], [1.044, 8.578, 15.013], [8.01, 2.912, 14.636], [9.342, 4.253, 15.018], [2.7, 5.014, 14.197], [5.387, 2.992, 18.319], [7.766, 6.637, 14.991], [0.634, 4.334, 12.429], [8.507, 10.275, 15.578], [3.648, 3.499, 13.284], [3.512, 7.607, 16.811]]}, "structure_after_r2SCAN": {"cell_angstrom": [10.5, 10.5, 29.0], "elements": "Si O O O O Si Si O O O Si O Si O O Si Si O Si Si O O O O O O O Si O O Si O O O O O O O Si O Si Si O O Si O Si O O O O Si O O O O Si O O O Si O O Si O O Si O O Si Si Si O O O O Hf O O Hf Hf O O O O O Hf O O O O O Hf O O O Hf O O O O O O Hf O O Hf Hf Hf O O O O O Hf O O Hf Hf Hf O O Hf O O Hf O O O O Hf Hf O O Hf O Hf O Hf Hf O Hf Hf O O O O Hg O O O O Sn Sn Hg Sn O O O O O Hg Sn Hg", "tags": "11111010010010001101010101001101001111001001101010010010000111100101101111211121121112111212112221221111212212122111111222222121212211222212222211111111111111111111", "positions_angstrom": [[5.057, 5.02, 10.389], [6.826, 3.324, 16.069], [1.741, 9.182, 11.859], [6.864, 9.279, 11.908], [6.774, 3.592, 13.03], [1.683, 9.349, 5.823], [9.214, 6.818, 9.521], [3.358, 4.165, 8.419], [4.925, 0.256, 5.581], [8.307, 7.944, 10.221], [9.61, 0.079, 6.007], [5.833, 0.377, 8.047], [0.883, 5.602, 11.312], [0.012, 7.313, 8.699], [5.95, 8.423, 5.251], [5.747, 9.278, 8.317], [7.149, 2.87, 9.598], [1.529, 5.004, 9.965], [7.364, 8.308, 6.095], [4.702, 1.532, 10.915], [2.105, 6.207, 7.666], [8.486, 5.467, 12.679], [8.967, 1.576, 5.829], [9.612, 9.88, 11.32], [4.511, 8.769, 7.372], [5.618, 8.638, 9.746], [7.072, 8.589, 7.679], [4.584, 9.181, 5.778], [8.085, 3.654, 10.696], [0.922, 1.095, 11.952], [1.116, 0.447, 8.128], [3.891, 2.796, 15.248], [8.209, 4.13, 6.52], [3.106, 8.949, 5.1], [6.332, 5.608, 11.241], [1.944, 6.707, 11.841], [6.271, 1.745, 10.408], [4.55, 10.451, 11.156], [8.014, 2.541, 6.751], [8.266, 6.064, 8.42], [8.403, 8.813, 11.573], [0.682, 6.831, 7.295], [0.907, 7.991, 6.216], [1.69, 2.674, 13.85], [5.36, 9.089, 11.256], [1.533, 2.036, 8.113], [0.564, 1.52, 13.45], [8.243, 2.182, 8.323], [9.988, 9.029, 15.852], [2.145, 10.183, 7.135], [6.48, 2.259, 6.344], [0.712, 10.202, 11.157], [10.131, 0.107, 7.565], [10.202, 5.732, 6.639], [4.051, 4.47, 11.558], [7.892, 6.78, 5.926], [8.597, 5.654, 6.87], [3.987, 2.076, 7.153], [8.492, 9.428, 5.688], [9.935, 6.105, 10.785], [8.859, 6.642, 13.705], [4.072, 6.113, 9.635], [5.907, 3.983, 9.337], [5.31, 1.259, 6.785], [0.48, 10.253, 5.129], [3.63, 1.96, 9.766], [3.064, 2.584, 8.351], [1.155, -0.131, 9.626], [4.306, 8.05, 11.911], [2.675, 5.5, 8.986], [2.742, 8.005, 12.383], [7.418, 4.577, 11.892], [5.626, 5.615, 17.416], [3.748, 0.424, 16.113], [1.858, 9.138, 21.648], [7.223, 2.43, 19.555], [7.185, 9.316, 18.235], [6.944, 7.676, 19.435], [8.856, 9.138, 21.646], [5.485, 1.304, 19.356], [0.6, 3.855, 18.128], [3.608, 8.812, 23.46], [1.846, 5.478, 17.757], [0.332, 2.469, 19.641], [0.133, -0.088, 19.748], [1.854, 1.165, 21.446], [0.017, 9.214, 17.889], [7.071, 5.124, 19.78], [3.604, 5.338, 19.853], [5.357, 3.886, 21.646], [9.092, 3.029, 17.949], [8.858, 3.89, 21.65], [5.249, 6.413, 19.38], [0.956, 3.492, 16.138], [3.607, 1.119, 23.4], [0.106, 6.371, 23.411], [3.609, 10.251, 21.93], [7.018, 1.091, 14.872], [7.108, 6.37, 23.406], [1.858, 3.89, 21.645], [0.072, 7.719, 19.374], [7.008, -0.06, 19.887], [1.799, 8.274, 17.633], [5.433, 1.737, 16.151], [0.11, 3.56, 23.459], [8.68, 7.968, 17.692], [5.357, 7.665, 23.036], [0.106, 10.253, 21.931], [9.04, 1.504, 19.344], [7.106, 3.56, 23.461], [8.376, 5.497, 17.593], [0.106, 8.813, 23.459], [8.855, 1.166, 21.449], [3.66, 0.371, 19.712], [2.112, 1.716, 15.989], [3.868, 7.764, 19.033], [-0.064, 5.175, 19.668], [8.871, 6.561, 19.335], [7.177, 3.833, 18.066], [8.856, 7.666, 23.037], [8.858, 6.417, 21.452], [3.609, 6.37, 23.408], [5.357, 2.414, 23.036], [5.355, 1.165, 21.45], [0.107, 1.12, 23.402], [1.816, 1.115, 19.264], [7.105, 8.811, 23.46], [1.172, 0.448, 17.41], [5.355, 6.413, 21.452], [2.323, 2.61, 18.026], [8.857, 2.414, 23.035], [1.856, 7.667, 23.04], [9.492, 1.848, 13.577], [5.896, 0.311, 17.632], [0.108, 5.005, 21.937], [5.358, 9.136, 21.644], [3.608, 5.003, 21.935], [7.108, 1.119, 23.407], [2.024, 6.821, 19.181], [7.108, 5.002, 21.934], [1.856, 6.417, 21.455], [1.857, 2.415, 23.032], [7.108, 10.253, 21.933], [3.607, 3.561, 23.46], [8.792, 0.076, 17.914], [8.908, 8.064, 12.918], [6.108, 8.373, 16.744], [3.649, 5.188, 16.39], [2.905, 8.082, 13.989], [10.346, 6.476, 14.338], [0.977, 0.568, 14.714], [4.338, 2.021, 12.421], [0.598, 4.591, 14.41], [7.221, 6.739, 16.563], [1.157, 8.538, 14.823], [7.987, 2.901, 14.429], [9.222, 4.255, 14.989], [2.651, 5.115, 14.382], [5.256, 2.758, 17.966], [7.591, 6.799, 14.71], [0.715, 4.462, 12.414], [8.559, 10.254, 15.134], [3.536, 3.581, 13.278], [3.778, 9.085, 16.902]]}, "run_times": ["melt and quench of 2 cells with the learned potential PET-MAD, 64 runs (164 atoms): 2,399 to 5,592 s each on 4 vCPUs (AMD EPYC, Intel Xeon).", "r²SCAN relaxation, 123 runs (164 atoms): 128 to 1,615 s each on 16 vCPUs (AMD EPYC, Intel Xeon).", "HSE06 single point, 4 runs (164 atoms): 412 to 1,012 s each on 16 vCPUs (AMD EPYC, Intel Xeon)."]}